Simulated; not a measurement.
{"formula": "ZrVP", "space_group": "Pnma", "property": "surface energy and work function", "of": {"face": "(2 1 0)", "termination": "P, with Zr at 0.25 Å beneath it as cut"}, "method": {"name": "r²SCAN on a slab", "program": "dft", "known_error": "In our r²SCAN tests, work functions were 0.2 eV too low on average and up to 0.7 (37 faces of 16 crystals), and five elements' mean surface energies within 21% of measurement; compounds' are untested."}, "notes": ["The surface stress is rough: in our test on one face of a metal, it went from 0.8 to 1.9 N/m with the mesh and the thickness.", "The cut breaks 15.8 Zr–V (2.94 to 3.26 Å), 13.1 Zr–Zr (3.24 to 3.54 Å), 10.5 V–P (2.44 to 2.51 Å), 10.5 Zr–P (2.67 Å) and 2.6 V–V (2.60 Å) bonds per nm², for the two new faces together.", "The slab is bare and stoichiometric. A learned potential (PET-OMat) chose its cut and starting positions, from which r²SCAN relaxed it. A reconstruction may have been missed, and no other thickness was tried."], "structure": {"cell": {"a": 6.612, "b": 3.51, "c": 7.9}, "sites": [["Zr", "4c", 0.0407, 0.25, 0.1691], ["V", "4c", 0.1283, 0.25, 0.5571], ["P", "4c", 0.2612, 0.25, 0.8634]], "relaxed_in": "r²SCAN", "starting_structure": "a calculated one from the Materials Project", "slab": {"atoms": 60, "thickness_A": 12.0, "surface_cell": {"a": 7.9, "b": 9.64, "gamma": 90.0}}}, "values": {"surface_energy_J_per_m2": 2.06, "work_function_eV": 3.93, "tensile_surface_stress_averaged_over_directions_N_per_m": 1.5, "outer_atoms_move_out_from_slab_middle_A": {"P": -0.01}}, "ground_state": {"method": "r²SCAN", "program": "dft", "energy_above_hull_meV_per_atom": 0, "magnetic_order": "none"}, "run_times": {"this_property": ["The learned potential PET-OMat, first guess at the structure, which DFT may not use (12 atoms): 12 s on 4 vCPUs (AMD EPYC).", "The learned potential PET-OMat, screening and relaxations of candidate slabs, 3 runs (at most 112 atoms): from 41 s (1 face) to 2.9 min (14 faces) on 16 vCPUs (AMD EPYC), summing to 4.3 min.", "r²SCAN relaxation in a fixed cell, 4 runs (cell with vacuum): from 27 s (24 atoms, 55 k-points, 5 steps) to 65 s (60 atoms, 20 k-points, 5 steps) on 16 vCPUs (AMD EPYC), summing to 2.7 min.", "r²SCAN single point, 7 runs: from 16 s (12 atoms, 1,120 k-points) to 63 s (60 atoms, 42 k-points, cell with vacuum) on 16 vCPUs (AMD EPYC), summing to 3.5 min.", "Together these used 2.8 vCPU-hours.", "These runs were for 4 cuts of its faces together."]}}